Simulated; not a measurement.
{"formula": "C7H5BiMoO2", "space_group": "C2/c", "property": "Bader charges", "method": {"name": "r²SCAN+rVV10, with Bader's analysis of the density", "program": "our DFT code", "known_error": "In our tests on over 100 crystals, our DFT code's and VASP's mean charges of an element differed by 0.01 e in the median, and by about 0.3 e at most, in perchlorates, where our DFT code's match a calculation with all the electrons."}, "notes": ["Sites are numbered by element in the order of the structure's list, and are given only where an element's atoms differ by 0.05 e or more.", "A Bader charge is not an oxidation state: in a salt it's usually smaller, and in an alloy it also counts how the atoms share the space.", "Our own script averages the atoms' charges, and gives any maximum of the density on a bond between two like atoms of a non-metal or metalloid to those atoms.", "The values leave out spin–orbit coupling.", "The remaining notes are on the crystal's structure and ground state.", "With spin–orbit coupling a gap in r²SCAN+rVV10 is usually too narrow, so it needn't be nearer the real one than the gap without."], "caution": "The crystal's structure or ground state is in some doubt; see the notes after the results.", "values": {"mean_charges_e": {"Mo": 1.1, "H": 0.1, "C": 0.11, "Bi": 0.09, "O": -1.22}, "charges_of_unlike_sites_e": {"C1": 0.75, "C2": -0.16, "C3": -0.15, "C4": -0.17, "C5": 0.78, "C6": -0.16, "C7": -0.16}, "mean_basin_volumes_Å3": {"Mo": 14.4, "H": 6.3, "C": 10.3, "Bi": 40.9, "O": 19.2}}, "structure": {"cell": {"a": 16.335, "b": 7.621, "c": 14.387, "beta": 116.43}, "sites": [["Mo", "8f", 0.1072, 0.2185, 0.3108], ["H", "8f", 0.0299, 0.4631, 0.6606], ["H", "8f", 0.1149, 0.2924, 0.1012], ["H", "8f", 0.1346, 0.3935, 0.8631], ["H", "8f", 0.2148, 0.0946, 0.5717], ["H", "8f", 0.2282, 0.2935, 0.7325], ["C", "8f", 0.0882, 0.2787, 0.4324], ["C", "8f", 0.0936, 0.474, 0.21], ["C", "8f", 0.1383, 0.3433, 0.1788], ["C", "8f", 0.1489, 0.4891, 0.8167], ["C", "8f", 0.1899, 0.0261, 0.3872], ["C", "8f", 0.2218, 0.3003, 0.2662], ["C", "8f", 0.2289, 0.4049, 0.3516], ["Bi", "8f", 0.0121, 0.0433, 0.6574], ["O", "8f", 0.0826, 0.3321, 0.5052], ["O", "8f", 0.2437, 0.0799, 0.933]], "relaxed_in": "r²SCAN+rVV10", "starting_structure": "a measured one from the Crystallography Open Database"}, "ground_state": {"method": "r²SCAN+rVV10", "program": "our DFT code", "energy_above_hull_meV_per_atom": 313, "magnetic_order": "none"}, "notes_on_the_results": {"notes": ["The remaining notes are on the crystal's structure and ground state.", "The ground state's band edges weren't searched for again with spin–orbit coupling, so its gap with that may be too wide.", "In our tests on crystals of molecules, so narrow a gap in r²SCAN+rVV10 was typically 25 to 40% narrower than HSE06's."]}, "run_times": {"this_property": ["Our DFT code, r²SCAN+rVV10 single point with Bader charges (64 atoms, 60 k-points): 64 s on 16 vCPUs (Intel Xeon)."]}}